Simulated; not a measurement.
{"formula": "LuAl2", "space_group": "Fd-3m", "property": "relaxed structure and ground state", "method": {"name": "revPBE+D3", "program": "dft", "in_general": "The crystal is relaxed with density functional theory in a plane-wave PAW code, using revPBE+D3, with spin. That is revPBE, a GGA functional, with the D3(BJ) correction for dispersion forces. DFT starts from a learned potential's guess (PET-MAD or PET-OMat) where that lies near the starting structure, and from the starting structure too where the guess goes far. A few collinear magnetic orders are tried wherever a moment survives, and the relaxation keeps the starting symmetry unless such an order lowers it. All this is at 0 K, for perfectly ordered crystals, without zero-point energy, spin–orbit coupling or a Hubbard U."}, "values": {"volume_Å3_per_atom": 18.42, "density_g_per_cm3": 6.88, "formation_energy_eV_per_atom": -0.503, "band_gap_eV": 0.0, "magnetic_order": "none"}, "structure": {"origin_choice": 2, "cell": {"a": 7.618}, "sites": [["Lu", "8a", 0.125, 0.125, 0.125], ["Al", "16d", 0.5, 0.5, 0.5]], "relaxed_in": "revPBE+D3", "starting_structure": "a calculated one from the Materials Project", "before_relaxation": {"space_group": "Fd-3m", "origin_choice": 2, "cell": {"a": 7.712}, "sites": [["Lu", "8a", 0.125, 0.125, 0.125], ["Al", "16d", 0.5, 0.5, 0.5]]}}, "notes_on_the_results": {"notes": ["Relaxed LuAl₂: space group Fd-3m, 6 atoms in the primitive cell, 18.42 Å³ per atom, 6.88 g/cm³", "Neighbours: Lu has 12 Al at 3.16 Å and 4 Lu at 3.30 Å. Al has 6 Al at 2.69 Å and 6 Lu at 3.16 Å [icosahedron].", "Formation energy: −0.503 eV per atom, from hcp Lu (space group P6_3/mmc) and fcc Al (space group Fm-3m).", "Magnetism: no moments. No lower state came from starting with parallel or opposed spins.", "Band gap (revPBE+D3): none, so it is a metal. The density of states at the Fermi level, averaged over about 0.1 eV, is 0.63 per eV per atom."]}, "run_times": {"this_calculation": ["revPBE+D3 single point, 12 runs: from 4 s (6 atoms, 7×7×7 k-mesh, spin-polarised, light settings) to 15 s (12 atoms, 256 k-points, spin-polarised, light settings) on 4 vCPUs, summing to 83 s.", "revPBE+D3 relaxation (6 atoms, 7×7×7 k-mesh, 5 steps): 7 s on 4 vCPUs (AMD EPYC).", "revPBE+D3 single point with band energies (6 atoms, 432 k-points, bands at 72 k-points): 5 s on 4 vCPUs (AMD EPYC).", "s-dftd3, D3 dispersion energies at several volumes (6 atoms): 1 s on 4 vCPUs (AMD EPYC).", "Together these used 6.4 vCPU-minutes."]}}